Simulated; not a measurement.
{"formula": "MnIn2GaO6", "space_group": "P1", "property": "orbital make-up of the electronic states", "method": {"name": "r²SCAN+U (U = 1.7 eV on Mn), with Löwdin's projections of the states", "program": "our DFT code", "known_error": "In our tests on eleven compounds of Cr to Ni, VASP's U, which acts on other orbitals than our DFT code's, gave the d states 1 to 9 points more of the valence edge, in one made the lowest empty state another band's, and moved the d states' centre up by up to 0.4 eV and the anion's p down by up to 0.6 in the five where those were compared, while another choice of orbitals often changes a share by 10 to 60% of itself."}, "notes": ["Our DFT code projects the states on free atoms' orbitals, made orthogonal by Löwdin's method, and our own script averages over energy, so counts and shares are approximate.", "A shell's centre is the mean energy of the middle 80% of its filled states, over all its element's atoms, and its marks are the means around their 10% and 90% points. Its count includes its share of the bonds, so a formally empty shell has one too.", "What a shell has below the lowest energy that is counted, as in the 2s bands of N, O and F, is left out, so its count can be short.", "Energies are from the valence-band top, and states are counted down to −12 eV, or −17 for In 5s and Ga 4s. A shell may have gaps between its marks, so its centre is a mean and needn't be a level. Weight in a distant band can pull a mark far out, and the centre too.", "The U lowers the filled states of the shell that it acts on and raises the empty ones, so these figures depend on its size.", "The shares of the highest filled and the lowest empty state are means over any states that are degenerate with them. Those within 0.3 eV can differ, since a flatter band nearby can outweigh that state.", "The rest of the states lies in shells that aren't named, such as most elements' outer s, or in no orbital, as between the atoms. Most metals' empty p shells aren't projected on, so their neighbours' counts and shares take in part of that weight.", "These states are calculated without spin–orbit coupling, which would split In 5p.", "The remaining notes are on the crystal's structure and ground state.", "In our tests on oxides, the gap in r²SCAN with a U missed measured ones by 0.5 eV on average, and was about as often too wide as too narrow.", "r²SCAN+U can choose the wrong magnetic order, or give one to a crystal that really has none."], "caution": "The crystal's structure or ground state is in some doubt; see the notes after the results.", "structure": {"cell": {"a": 5.204, "b": 5.278, "c": 5.481, "alpha": 62.02, "beta": 89.69, "gamma": 61.61}, "sites": [["Mn", "1a", 0, 0, 0], ["In", "1a", 0.2127, 0.5654, 0.6409], ["In", "1a", 0.7158, 0.563, 0.1394], ["Ga", "1a", 0.4979, 0.9966, 0.4933], ["O", "1a", 0.1308, 0.0841, 0.2827], ["O", "1a", 0.2781, 0.0815, 0.7964], ["O", "1a", 0.402, 0.4488, 0.3183], ["O", "1a", 0.6161, 0.5213, 0.776], ["O", "1a", 0.7864, 0.837, 0.2881], ["O", "1a", 0.8882, 0.8326, 0.8006]], "relaxed_in": "r²SCAN+U (U = 1.7 eV on Mn)", "starting_structure": "a calculated one from the Alexandria database"}, "values": {"filled_shells": {"Mn 3d": {"electrons_per_atom": 4.9, "centre_eV": -3.66, "lower_mark_eV": -5.9, "upper_mark_eV": -1.0}, "In 5s": {"electrons_per_atom": 0.5, "centre_eV": -5.66, "lower_mark_eV": -6.8, "upper_mark_eV": -3.3}, "In 5p": {"electrons_per_atom": 0.7, "centre_eV": -4.01, "lower_mark_eV": -5.9, "upper_mark_eV": -2.2}, "Ga 4s": {"electrons_per_atom": 0.5, "centre_eV": -6.57, "lower_mark_eV": -7.0, "upper_mark_eV": -3.8}, "Ga 4p": {"electrons_per_atom": 0.7, "centre_eV": -4.53, "lower_mark_eV": -6.0, "upper_mark_eV": -2.4}, "O 2p": {"electrons_per_atom": 5.0, "centre_eV": -3.2, "lower_mark_eV": -6.0, "upper_mark_eV": -1.4}}, "shares_within_0.3_eV_of_the_valence_band_top_percent": {"O 2p": 57, "Mn 3d": 36, "Ga 4p": 1, "In 5p": 1, "the rest": 5}, "shares_within_0.3_eV_of_the_conduction_band_bottom_percent": {"Mn 3d": 52, "O 2p": 38, "Ga 4p": 1, "In 5p": 1, "Ga 4s": 1, "In 5s": 1, "the rest": 7}, "shares_of_the_highest_filled_state_percent": {"O 2p": 60, "Mn 3d": 36, "the rest": 4}, "shares_of_the_lowest_empty_state_percent": {"Mn 3d": 52, "O 2p": 37, "Ga 4s": 2, "In 5p": 1, "Ga 4p": 1, "the rest": 7}}, "ground_state": {"method": "r²SCAN+U", "program": "our DFT code", "energy_above_hull_meV_per_atom": 57, "magnetic_order": "antiferromagnetic", "kind_of_order_is_decided_in_this_method": false}, "notes_on_the_results": {"notes": ["The remaining notes are on the crystal's structure and ground state.", "The magnetic order is undecided, since the lowest states are too close to rank with confidence.", "The gap depends on the order: in r²SCAN+U and on the same k-points, another state, with a net moment of 4.0 μB per formula unit, has a gap that is 0.30 eV narrower.", "The electrons with a U may settle in several states, and this is the lowest that a search found in this cell."]}, "run_times": {"this_property": ["Our DFT code, r²SCAN+U single point with density of states (20 atoms, 90 k-points, 1,092-point k-mesh for the density of states, spin-polarised): 4.9 min on 16 vCPUs (AMD EPYC)."]}}